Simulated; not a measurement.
{"formula": "LuNb6Cl18", "space_group": "R-3", "property": "a calculation that gave no result", "of": {"calculation": "magnetocrystalline anisotropy", "settings": {"functional": "r2SCAN", "self-consistent": false}}, "method": {"name": "magnetocrystalline anisotropy, for the crystal as relaxed in r²SCAN+rVV10", "program": "dft"}, "notes": ["The remaining notes are on the crystal's structure and ground state.", "r²SCAN+rVV10 can choose the wrong magnetic order, or give one to a crystal that really has none."], "caution": "The crystal's structure or ground state is in some doubt; see the notes after the results.", "structure": {"cell": {"a": 9.215, "c": 25.175}, "sites": [["Lu", "3a", 0, 0, 0], ["Nb", "18f", 0.0421, 0.202, 0.5479], ["Cl", "18f", 0.0338, 0.2452, 0.9411], ["Cl", "18f", 0.0484, 0.2341, 0.3892], ["Cl", "18f", 0.0533, 0.2462, 0.1674]], "relaxed_in": "r²SCAN+rVV10", "starting_structure": "a calculated one from the Materials Project"}, "ground_state": {"method": "r²SCAN+rVV10", "program": "dft", "energy_above_hull_meV_per_atom": 0, "magnetic_order": "ferromagnetic", "kind_of_order_is_decided_in_this_method": false}, "notes_on_the_results": {"notes": ["The anisotropy is not settled, since in r²SCAN the moments shrink to 0.07 μB or less, from 0.07 in the ground state.", "The remaining notes are on the crystal's structure and ground state.", "In r²SCAN+rVV10, a gap as narrow as this crystal's is often half the real one, or less."]}, "run_times": {"this_calculation": ["r²SCAN single point with force-theorem magnetic anisotropy, stopped by an error (25 atoms, 3×3×3 k-mesh, spin-polarised): 60 s on 16 vCPUs (AMD EPYC).", "r²SCAN single point (25 atoms, 3×3×3 k-mesh, spin-polarised): 25 s on 16 vCPUs (AMD EPYC).", "Together these used 23 vCPU-minutes."]}}